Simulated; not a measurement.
{"formula": "AgV4Te8", "space_group": "F-43m", "property": "magnetic moments under pressure", "method": {"name": "r²SCAN+rVV10, from cells of slightly less and more volume with the shape and atoms relaxed, at 0 K", "program": "dft", "known_error": "In our tests of r²SCAN on three strongly magnetic metals, the net moment's fall with pressure was within 12% of the measured one in two of them, but three times too small in YFe₂, and in 29 crystals whose d ln m/d ln V was 1 or more, another meta-GGA found no magnetic order in half, and typically differed by a factor of two in the rest."}, "notes": ["The values leave out spin–orbit coupling.", "The remaining notes are on the crystal's structure and ground state.", "r²SCAN+rVV10 can give a metal moments that are too large, or that the real one lacks, and can choose the wrong order."], "caution": "The crystal's structure or ground state is in some doubt; see the notes after the results.", "structure": {"cell": {"a": 11.064}, "sites": [["Ag", "4a", 0, 0, 0], ["V", "16e", 0.3912, 0.3912, 0.3912], ["Te", "16e", 0.1397, 0.1397, 0.1397], ["Te", "16e", 0.6305, 0.6305, 0.6305]], "relaxed_in": "r²SCAN+rVV10", "starting_structure": "a calculated one from the Alexandria database"}, "values": {"log_moment_slope_with_log_volume": 0.53, "hydrostatic_bulk_modulus_GPa": 51.8}, "ground_state": {"method": "r²SCAN+rVV10", "program": "dft", "energy_above_hull_meV_per_atom": 71, "magnetic_order": "ferromagnetic"}, "notes_on_the_results": {"notes": ["With 2% less and more volume (steps of 0.02 in ln V), and the shape and atoms relaxed, in the same magnetic order, the pressure changes by +1.09 and −0.98 GPa, which is a bulk modulus of 51.8 GPa.", "The integral of the spin density's size, which is 0.79 μB per atom, changes by −1.07% when squeezed and by +1.05% when stretched, so d ln m/d ln V is 0.53. The net moment changes by −0.011 and +0.007 μB per formula unit.", "The remaining notes are on the crystal's structure and ground state.", "The V ions lie on a symmetry axis and, by a rough count from the net moment, may have their d level partly filled, and no run started from a Jahn–Teller distortion that alternates from ion to ion. So r²SCAN+rVV10 could have missed a gap that needs such a distortion, or an order of the orbitals or charges."]}, "run_times": {"this_property": ["r²SCAN+rVV10 relaxation in a fixed cell, 3 runs (13 atoms, 7×7×7 k-mesh, spin-polarised): from 34 s (3 steps) to 46 s (4 steps) on 16 vCPUs (Intel Xeon), summing to 2.0 min."]}}